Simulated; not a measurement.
{"property": "XPS core-level shifts at a defect", "host": "silicon", "formula": "Si", "space_group": "Fd-3m", "defect": "Sn on a site of Si next to an interstitial Li", "symbol": "Sn_Si–Li_i(+1)", "charge": 1, "series": ["Core-level shifts of Li in silicon", "Core-level shifts of Sn in silicon", "Core-level shifts of the host's atoms around a guest on a site of Si next to an interstitial Li in silicon"], "method": "Every value is calculated by DFT, and not measured, in the plane-wave PAW program VASP 6.6.1. The cell has 216 sites, on a lattice from r²SCAN in our DFT code, with one mean-value k-point, a cutoff of 320 eV and the PAW files Li_GW, Si_GW and Sn_d. The start is the lowest state of this charge in an earlier search of many sites, shapes and spins, in r²SCAN and HSE06. Its relaxation is in the meta-GGA r²SCAN, as a closed shell. That state's bonds, charges and core levels are used to choose at most three atoms, within 5.5 Å of the defect. On that structure, r²SCAN, the screened hybrid HSE06 and the GGA PBEsol give each one's binding energy as the difference of two total energies (ΔSCF), without and with a whole core hole. Its electron leaves the cell, the valence electrons relax, and the atoms and the other core electrons are held. The hole has no spin, and there is no spin–orbit coupling. Such an energy holds a constant of the PAW file, so only its shift is given, from a reference in the same supercell. Our own code aligns each cell with the perfect one by its far atoms' core levels, and takes out the potential of a charged defect's images, as Kumagai and Oba's point charges (Phys. Rev. B 89, 195205) in the crystal's calculated static permittivity. The warm-ups start from neutral atoms' density, which in a charged cell draws a harmless warning from VASP's mixer (BRMIX).", "definitions": "A positive shift is to a higher binding energy. It's that between two peaks of one sample, with one Fermi level, in the limit of few defects. A defect that moves the Fermi level also moves all the peaks together, which isn't counted. A charged defect's own potential is counted, with no screening by free carriers or by a nearby defect of the other sign. The initial-state part is from the Kohn–Sham core level in the ground state, and the screening part is the rest, which is negative where the electrons screen the hole better than at the reference. The final state is the one that an SCF with a closed shell reached, and there are no satellites, widths or intensities. Few atoms lie beside a dilute defect, so a shift doesn't show that its peak could be seen. A small v is a vacancy.", "lab_check": "This method missed its lab check, whose mark was a mean miss of 25%. On 36 shifts of a host's atom with one or two known bonds changed, r²SCAN's mean miss was 0.63 eV, or 56% of the measured shifts' mean size (59% in HSE06 and 52% in PBEsol). Of the 34 that were measured at 0.3 eV or more, it gave 33 the right sign and 1 almost no shift, but it gave the smaller shift of Si–H in silicon the wrong sign. All are lines of O, C, Si, Ge or As, so no metal's line was checked, and none was measured at a lone defect in a bulk crystal. They are of the same bond at a surface, at an interface or in a film, where its strain, screening and charge differ. Our shift was too large in 13 of the 14 where our defect was charged (mostly O–H), and too small in 15 of the 22 where it was neutral. On 6 shifts between two forms of a guest, mostly in heavily doped or implanted samples, r²SCAN's mean miss was 2.55 eV (89%), with every sign right. Most of that miss is from two shifts in SiO₂ between forms of opposite charge, which it made about 2.5 times too large.", "known_error": "In our tests in r²SCAN, a cell about twice as large moved 35 shifts at 16 charged defects by a mean 0.02 eV (1.5% of their mean size) and at most 0.08, and 12 shifts at 6 neutral ones by a mean 0.04 eV (6%) and at most 0.15, at a deep defect in silicon. A cutoff of 600 eV with harder PAW files for the light elements moved 20 shifts by a mean 0.01 eV (0.7%). Like atoms' core levels in the perfect cells differ by up to 0.04 eV, and mostly by under 0.01, so a shift of under 0.1 eV means little. Searching 61 defects again, with three times the random moves, found a lower state at 7 of their 183 stable charges (4%).", "notes": ["With one k-point, atoms that should be alike beside a deep defect in silicon can differ in their places and shifts, and the most shifted of them is the one given. ", "In our tests on a few gas molecules, the frozen core of this PAW file for Si made Si 2p shifts about 10% larger than all-electron ΔSCF's in PySCF with bonds to F or Cl, and about 20% with bonds to O."], "lines": [{"line": "Li 1s", "atom": "Li1", "which": "the defect's own Li", "neighbours_in_r²SCAN": "9 Si at 2.45 to 2.77 Å and 1 Sn at 2.78 Å", "against": "the line of Li_i(+1) in the same crystal", "shift_eV": {"r²SCAN": 0.0, "HSE06": 0.0, "PBEsol": 0.0}, "agreement_between_methods": "The three methods agree that it's within 0.1 eV of zero. They span 0.00 eV.", "parts_in_r²SCAN_eV": {"initial_state": 0.0, "screening": 0.0}, "alignment_and_images_included_in_r²SCAN_eV": 0.03, "reference_sites_in_r²SCAN": [{"neighbours": "10 Si at 2.44 to 2.75 Å"}]}, {"line": "Sn 3d", "atom": "Sn2", "which": "the defect's own Sn", "neighbours_in_r²SCAN": "4 Si at 2.52 to 2.58 Å and 1 Li at 2.78 Å", "against": "the line of Sn_Si(0) in the same crystal", "shift_eV": {"r²SCAN": 0.42, "HSE06": 0.43, "PBEsol": 0.39}, "agreement_between_methods": "The three methods agree on the sign. They span 0.04 eV, or 10% of their mean size.", "parts_in_r²SCAN_eV": {"initial_state": 0.43, "screening": -0.01}, "alignment_and_images_included_in_r²SCAN_eV": 0.22, "reference_sites_in_r²SCAN": [{"neighbours": "4 Si at 2.53 Å"}]}, {"line": "Si 2p", "atom": "Si5", "which": "the Si whose bonds the defect changes most, or one of several such, which is on or near a site of its own, 2.5 Å from the nearest part of the defect", "neighbours_in_r²SCAN": "3 Si at 2.33 to 2.37 Å, 1 Li at 2.47 Å and 1 Sn at 2.58 Å", "against": "the line of Si in the perfect crystal", "shift_eV": {"r²SCAN": 0.34, "HSE06": 0.35, "PBEsol": 0.33}, "agreement_between_methods": "The three methods agree on the sign. They span 0.02 eV, or 6% of their mean size.", "parts_in_r²SCAN_eV": {"initial_state": 0.41, "screening": -0.07}, "alignment_and_images_included_in_r²SCAN_eV": 0.25, "reference_sites_in_r²SCAN": [{"neighbours": "4 Si at 2.36 Å"}]}], "structure_in_r²SCAN": {"shape": "One Li lies between the sites, with 9 Si at 2.45 to 2.77 Å and 1 Sn at 2.78 Å. One Sn lies on a 4-fold site of Si, with 4 Si at 2.52 to 2.58 Å and 1 Li at 2.78 Å. Those two atoms are 2.78 Å apart.", "largest_force_eV_per_Å": 0.03, "triplet_above_the_closed_shell_at_this_structure_and_k_point_eV": 1.08, "nearest_and_most_shifted_atoms": {"columns": "atom, x, y and z (Å from the defect's middle), and initial-state shift (eV; Li 1s, Si 2p and Sn 3d) from its own site in the perfect crystal, or for one of the defect's own atoms from its reference", "rows": ["Li1 1.392 0.001 -0.001 +0.00", "Sn2 -1.392 -0.001 0.001 +0.43", "Si3 2.813 -1.407 1.407 +0.53", "Si4 2.815 1.409 -1.409 +0.53", "Si5 0.095 1.491 1.490 +0.41", "Si6 0.095 -1.490 -1.492 +0.41", "Si7 -2.806 1.478 -1.478 +0.18", "Si8 -2.808 -1.480 1.480 +0.19", "Si9 4.145 0.001 -0.001 +0.45", "Si10 1.430 2.769 -0.002 +0.44", "Si11 1.429 0.001 2.768 +0.44", "Si12 1.430 0.002 -2.770 +0.44", "Si13 1.428 -2.769 -0.001 +0.44", "Si14 -4.092 -2.759 0.001 +0.21", "Si15 -4.092 -0.001 2.759 +0.21", "Si16 -4.091 2.759 -0.003 +0.20"]}, "references": {"Li_i(+1)": "One Li lies between the sites, with 10 Si at 2.44 to 2.75 Å.", "Sn_Si(0)": "One Sn lies on a 4-fold site of Si, with 4 Si at 2.53 Å."}, "primitive_cell_Å": ["0.0000 2.7221 -2.7221", "-2.7221 -2.7221 0.0000", "0.0000 2.7221 2.7221"], "supercell_matrix": [[-3, -6, -3], [-3, 0, 3], [-3, 0, -3]], "nearest_image_Å": 16.3}, "run_times": ["r²SCAN relaxation in VASP, with core levels and a triplet's single point, 3 runs (216 to 217 atoms): 531 to 833 s each on 16 vCPUs (AMD EPYC).", "r²SCAN relaxation of the perfect cell in VASP, with core levels and Bader charges (216 atoms): 466 s on 16 vCPUs (AMD EPYC).", "r²SCAN single point in VASP, and its Bader charges in critic2 (216 atoms): 447 s on 16 vCPUs (Intel Xeon).", "r²SCAN single points without a core hole and with each, in VASP, from a semilocal warm-up, 4 runs (216 to 217 atoms): 488 to 1,633 s each on 16 vCPUs (AMD EPYC, Intel Xeon).", "HSE06 single point without a core hole, in VASP, from a semilocal warm-up, 4 runs (216 to 217 atoms): 1,122 to 1,424 s each on 16 vCPUs (AMD EPYC).", "HSE06 single point with a core hole, in VASP, from a semilocal warm-up, 6 runs (216 to 217 atoms): 870 to 2,059 s each on 16 vCPUs (AMD EPYC, Intel Xeon).", "PBEsol single points without a core hole and with each, in VASP, from a semilocal warm-up, 4 runs (216 to 217 atoms): 297 to 605 s each on 16 vCPUs (AMD EPYC).", "PBEsol single point without a core hole, in VASP, from a semilocal warm-up (216 atoms): 156 s on 16 vCPUs (AMD EPYC)."]}